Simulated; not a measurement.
{"film": "amorphous InGaZnO₄ (cooled at 270 K/ps)", "defect": "one added H", "method": "Plane-wave PAW DFT in VASP 6.6.1, with the potentials In_d, Ga_d_GW, Zn, O and H, at 450 eV, in a periodic amorphous cell of about 72 metal atoms, made self-consistent at the one k-point (¼, ¼, ¼). Each run begins with a rough one in PBEsol, which in a charged cell gives a BRMIX warning, as it starts from neutral atoms. Every run is a single point at a structure that r²SCAN relaxed in our DFT code, in a cell that a learned potential had quenched. A defect's structure is a minimum from a search about one site. It needn't be the lowest there, nor its charge the stable one. The cell has one defect for about 100 O, and a uniform background cancels any charge. Its O are matched to the perfect film's by the least movement, which also names any vacant site, and a distance from the defect is from the nearest of that site and its H. r²SCAN and LAK are meta-GGAs, and HSE06 is a screened hybrid. A shift is a core electron's binding energy, as XPS sees it, less its element's mean in the perfect cell. An initial-state shift has no hole, and is that of the depth of r²SCAN's 1s level, for the metals too. A shift with the hole comes from the cost in total energy of taking an electron from one atom's O 1s, In 3d, Ga 2p or Zn 2p shell and out of the cell, while the valence electrons relax, without spin, and the atoms and the other core electrons are held. That cost less the 1s level's depth is set against its mean over eight O, or two atoms of that metal, drawn at random from the perfect cell, and the difference is added to the initial-state shift. A defect's cell is aligned with the perfect one on the levels of the half of the atoms that lie furthest from the defect. The atoms described are any hydroxyl's O, the nearest metal to any H on metal and, where electrons are trapped, the nearby metal or pair of metals whose spheres gain most s electrons in r²SCAN. Beside an H, those must also match the metals that hold the electrons in our DFT code. If that leaves no O or no metal, the most changed one is added, which is that within 4 Å whose 1s level the defect moves most, up or down. In, Ga and Zn count as bonded to O within 2.65, 2.35 and 2.5 Å, and to H within 2.45, 2.2 and 2.25, and H to O within 1.3.", "film's_making": "The film is modelled by 8 cubic, periodic and stoichiometric cells of 168 atoms, with no surface and no hydrogen of their own. A learned potential cooled each from a melt, at 270 K/ps from 1,900 to 700 K, at no pressure. r²SCAN relaxed the cells to zero pressure, though a cube keeps a shear stress of about 1 GPa, and aged them: it put a vacancy (neutral, and +2) or a proton at each O, or a hydride beside each metal atom, relaxed, undid that and relaxed again, and kept any form that was over 0.04 eV lower with no O–O or metal–metal bond. A wider search can still find lower ones. A sputtered or ALD film isn't made so, and its structure may differ.", "known_errors": "An initial-state shift can have the wrong sign beside a defect: in our first 450 or so defects, r²SCAN's hole added 0.4 to 1.0 eV at a hydroxyl, and took 0.3 to 1.0 eV from a metal with trapped electrons, 0.2 ± 0.1 from a hydride's metal and 0.1 ± 0.2 from an O beside a vacancy. Beside a charged defect that was alone, with no free carriers, the shifts would be roughly 0.2 eV higher for each positive charge and lower for each negative one, which can be 100% of them, and that isn't added. The few drawn atoms leave the zero of the shifts with a hole unsure by about 0.04 eV, or 8% of a shift of 0.5 eV. In five defects' cells, a cutoff of 600 eV or four k-points moved r²SCAN's shifts by at most 0.01 eV, or 2% of their mean size. Between gases, such shifts were within about 5% of those of PySCF with all electrons, though each metal had only two or three gases. No larger cell was tried, and no second code has repeated a film.", "lab_check": "Against hydroxyls' measured O 1s shifts in eight crystalline hydroxides and oxyhydroxides, r²SCAN's were 14% (0.16 eV) off on average, mostly too small, which passes our bar of 25%. LAK's and HSE06's were 12% off. In amorphous InGaZnO₄, ZnGa₂O₄ and ZnAl₂O₄, seven separations of O 1s from a metal's line, less the same in that metal's own oxide, were 92% (0.23 eV) off in r²SCAN, which misses that bar, though the sources themselves scatter by 0.1 to 0.3 eV. The shifts of metal–metal bonds in GaSe and InSe had the right sign and were 33% too small, but are too few for a test. No shift at a vacancy or a hydride was checked.", "series": "XPS shifts: added H atoms in amorphous InGaZnO₄ (cooled at 270 K/ps)", "cell": {"name": "cell 6, site 100", "atoms_with_no_defect": "In24 Ga24 Zn24 O96", "side_Å": 12.91, "film's_density_g/cm³": 5.75}, "charge": "−1", "hydrogen_is": "a hydroxyl", "atoms_within_4_Å_of_the_defect_or_described_below,_by_their_numbers_in_this_cell,_xyz_in_Å": "H 168: 0.00 0.00 0.00; O 122: 0.54 -0.18 0.78; O 100: 1.17 1.85 -0.78; O 155: -1.38 -1.95 -0.36; Zn 64: 0.10 2.32 0.84; O 137: -2.15 0.14 1.27; In 3: 0.26 -2.38 0.87; In 7: 2.68 -0.25 0.10; Zn 55: -0.73 0.01 2.62; O 109: 1.18 -0.71 -2.34; Zn 50: -1.58 -0.91 -2.06; O 107: -1.21 0.86 -2.65; In 9: 0.80 1.28 -2.82; Ga 37: -2.95 -1.23 0.29; O 93: 0.00 1.86 2.92; O 164: 0.00 -1.76 3.01; O 147: 2.39 -2.08 1.56; O 110: -1.73 3.09 0.65; Ga 25: -2.86 1.80 1.32; O 91: 1.10 -3.45 -0.81; O 97: 3.05 1.03 1.88; O 154: -3.47 -0.70 -1.39; In 0: 0.96 -2.71 -2.75", "about_this_form": ["This form is a minimum in r²SCAN, but not in HSE06. Relaxing it in HSE06 in our DFT code led to another structure, with a move of 0.5 Å and a formation energy about 0.1 eV lower. All values here, HSE06's included, are at r²SCAN's structure.", "In r²SCAN this form's highest filled level lies over the conduction edge or within 0.3 eV of it, so in a larger cell the band may take its electrons.", "Its H is bonded as at charge +1, and metals nearby trap the two further electrons. Except in Ga-rich films with no In, such forms nearly always lie over their site's form at +1 in HSE06, even with the Fermi level at the conduction edge.", "The film doesn't go back once this defect is undone, so its changes include a lasting rearrangement."], "atoms": [{"line": "O 1s of atom 122", "is": "a hydroxyl's O", "neighbours_(and_how_many_O_each_metal_has)": "In at 2.22 Å (6 O), In at 2.24 Å (3 O), Zn at 2.24 Å (5 O); H at 0.967 Å", "from_the_defect_Å": 0.97, "in_the_perfect_film": "Zn at 2.06 Å (5 O), In at 2.10 Å (6 O), Zn at 2.12 Å (5 O), In at 2.21 Å (6 O)", "moved_from_there_Å": 0.19, "initial-state_shift_in_r²SCAN_eV": 0.6, "of_which_the_change_from_the_perfect_film_eV": 1.18, "shift_with_the_hole_eV": {"r²SCAN": 1.06, "LAK": 1.16, "HSE06": 1.03}}, {"line": "In 3d of atom 7", "is": "a metal with a share of the trapped electrons", "neighbours": "O at 2.22, 2.24 and 2.36 Å; nearest metal Ga at 3.05 Å", "from_the_defect_Å": 2.69, "in_the_perfect_film": "O at 2.10, 2.14, 2.21, 2.27, 2.33 and 2.45 Å; nearest metal In at 3.15 Å", "moved_from_there_Å": 0.37, "s_electrons_gained_in_r²SCAN": 0.31, "initial-state_shift_in_r²SCAN_eV": 0.01, "of_which_the_change_from_the_perfect_film_eV": -0.28, "shift_with_the_hole_eV": {"r²SCAN": -0.73, "LAK": -0.7, "HSE06": -0.86}}], "other_atoms_within_4_Å": {"columns": "the atom (and its neighbours), its distance from the defect in Å, its initial-state shift in r²SCAN, and the change in that from the perfect film, in eV", "rows": ["O 100 (InGaZn, was In2GaZn) 2.32 -0.15 -0.14", "O 155 (InGaZn) 2.42 -0.50 -0.09", "Zn 64 (4 O, was 5 O) 2.47 0.60 0.25", "O 137 (Ga2Zn) 2.50 0.00 0.23", "In 3 (6 O) 2.54 0.02 -0.05", "Zn 55 (5 O) 2.72 -0.09 0.28", "O 109 (In2Zn, was In3Zn) 2.72 -0.49 -0.21", "Zn 50 (4 O) 2.76 -0.06 -0.12", "O 107 (InGaZn) 3.04 -0.21 -0.15", "In 9 (5 O) 3.19 -0.55 -0.25", "Ga 37 (4 O) 3.21 -0.14 0.13", "O 93 (GaZn3) 3.46 0.78 0.50", "O 164 (In2Zn2) 3.48 0.02 0.02", "O 147 (In3Zn) 3.53 0.34 -0.09", "O 110 (Ga2Zn2) 3.60 0.55 0.16", "Ga 25 (4 O) 3.63 -0.02 0.20", "O 91 (In2Ga) 3.71 0.08 -0.03", "O 97 (InGaZn) 3.73 -0.18 -0.14", "O 154 (Ga2Zn) 3.80 -0.59 -0.01", "In 0 (5 O) 3.98 -0.22 -0.30"]}, "initial-state_shifts_in_r²SCAN_of_the_cell's_95_O_other_than_a_hydroxyl's": {"mean_change_from_the_perfect_film_of_the_12_within_4_Å_eV": 0.0, "greatest_eV": {"here": 0.91, "at_the_same_sites_in_the_perfect_film": 0.85}, "number_over_+0.8_eV": {"here": 1, "at_the_same_sites_in_the_perfect_film": 1}}, "rough_addition_to_the_shifts_beside_the_defect_if_it_were_alone,_with_no_background_or_free_carriers,_as_a_point_charge_in_the_film's_calculated_static_permittivity_eV": -0.21, "mean_seconds_for_one_hole_on_16_vCPUs,_with_the_last_two_starting_from_r²SCAN's_orbitals": {"the start in PBEsol": 258, "r²SCAN": 487, "LAK": 584, "HSE06": 2576}, "run_times": ["r²SCAN ground state, with core levels and field gradients, in VASP, 2 runs (168 to 169 atoms): 670 to 752 s each on 16 vCPUs (AMD EPYC, Intel Xeon).", "single points with a core hole in r²SCAN, then LAK, then HSE06, in VASP, 2 runs (169 atoms): 3,670 to 4,144 s each on 16 vCPUs (AMD EPYC, Intel Xeon).", "LAK ground state, with core levels and field gradients, in VASP (169 atoms): 671 s on 16 vCPUs (Intel Xeon).", "HSE06 ground state, with core levels and field gradients, in VASP (169 atoms): 3,406 s on 16 vCPUs (AMD EPYC)."]}